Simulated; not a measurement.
{"formula": "CaTcO3", "space_group": "Pnma", "property": "lattice thermal conductivity", "of": {"temperature_K": 300}, "method": {"name": "the phonons' Boltzmann equation with three-phonon, four-phonon and isotope scattering but none by spins, and wave-like tunnelling between branches, on forces from r²SCAN", "program": "The DFT code, phono3py 4.13 and FourPhonon 1.3, with our own scripts for the force constants", "known_error": "In our test of r²SCAN near 300 K on 44 crystals that are bonded in three dimensions, it lay typically 13% above single crystals' measured values and 50% above polycrystals', and one in ten was off by a factor of 2. None of those was a metal or a magnet, or held hydrogen."}, "notes": ["The conductivity is a mean over directions, for the perfect lattice as it is at 0 K, whether or not that survives to this temperature.", "The force constants were fitted to the forces in 70 randomly displaced supercells, with Born charges found by perturbation theory with PBEsol+U, on the crystal as relaxed in that, with a U of 3.5 eV on Tc.", "The forces are those of the antiferromagnetic state that was calculated, at 0 K. Heat that the spins carry is left out, and so is their scattering of phonons. That scattering would lower the lattice's part, above all where the spins are disordered. In our test at 300 K, MnF₂, MnO and MnTe, and NiO and Fe₂O₃ with a U, came out at 0.7 to 1.4 times their measured conductivities, but Cr₂O₃ at 3.4 times.", "The strongest bonds set the cubic forces' share, which says little of a loosely held atom.", "The carriers' medians are weighted by the heat that each mode carries, and that of the free path needn't be the product of the other two. These medians follow whichever modes still carry the heat, so more scattering can raise them.", "Branches are counted from the lowest at each wavevector.", "The phonons' mesh has 315 wavevectors, and a listed mode's share of the heat is that of all its equivalent wavevectors together. The modes nearest Γ also stand for the longer waves that the mesh misses, so their shares, and those of the lowest frequencies, depend on the mesh.", "Tunnelling between branches is in the conductivity, and is left out of the shares of the heat and of the medians.", "An element's sites are numbered in the order in which the structure lists them.", "The heat capacity and the diffusivity too are the vibrations' alone.", "Tc is taken as one isotope, and the defects that radioactive decay leaves in a real crystal, which lower its conductivity, are left out.", "Wavevectors q are in the reciprocal axes of the conventional cell.", "The remaining notes are on the crystal's structure and ground state.", "r²SCAN can choose the wrong magnetic order, or give one to a crystal that really has none."], "caution": "The crystal's structure or ground state is in some doubt; see the notes after the results.", "values": {"conductivity_W_per_m_K": 8.9, "conductivity_by_axis_W_per_m_K": {"a": 9.1, "b": 8.8, "c": 8.8}, "isotopically_pure_conductivity_W_per_m_K": 9.0, "conductivity_in_100_nm_grains_W_per_m_K": 6.2, "frequency_below_which_heat_is_carried_in_100_nm_grains_cm-1": {"50%": 107, "90%": 319}, "percent_of_heat_by_the_lowest_three_branches_in_100_nm_grains": 59, "lattice_thermal_diffusivity_mm2_per_s": 3.2, "isochoric_heat_capacity_MJ_per_m3_K": 2.8, "heat_carriers": {"median_free_path_nm": 36, "median_speed_km_per_s": 3.7, "median_lifetime_ps": 8.1, "percent_of_heat_capacity_that_carries_half_the_heat": 0.94}, "frequency_below_which_heat_is_carried_cm-1": {"50%": 92, "90%": 254}, "percent_of_heat_by_frequency_cm-1": {"0 to 50": 15, "50 to 100": 41, "100 to 150": 21, "150 to 200": 6, "200 to 250": 6, "250 to 300": 3, "300 to 350": 1, "350 to 400": 1, "400 to 450": 0, "over 450": 5}, "percent_of_heat_by_branch": {"1": 25, "2": 20, "3": 26, "4": 3, "5": 2, "6": 1, "7 to 60": 23}, "modes_that_carry_the_most_heat": [{"branch": 3, "at": "q = (0, 0, 1/9)", "equivalent_wavevectors": 2, "frequency_cm-1": 50, "speed_km_per_s": 7.2, "lifetime_ps": 34, "percent_of_heat": 3.5}, {"branch": 3, "at": "q = (1/7, 0, 0)", "equivalent_wavevectors": 2, "frequency_cm-1": 65, "speed_km_per_s": 7.4, "lifetime_ps": 22, "percent_of_heat": 3.2}, {"branch": 3, "at": "q = (1/7, 1/5, 1/9)", "equivalent_wavevectors": 8, "frequency_cm-1": 105, "speed_km_per_s": 7.0, "lifetime_ps": 8.2, "percent_of_heat": 3.0}, {"branch": 3, "at": "q = (1/7, 1/5, 0)", "equivalent_wavevectors": 4, "frequency_cm-1": 92, "speed_km_per_s": 7.2, "lifetime_ps": 12, "percent_of_heat": 2.8}, {"branch": 3, "at": "q = (0, 1/5, 0)", "equivalent_wavevectors": 2, "frequency_cm-1": 69, "speed_km_per_s": 7.7, "lifetime_ps": 16, "percent_of_heat": 2.6}, {"branch": 3, "at": "q = (1/7, 0, 1/9)", "equivalent_wavevectors": 4, "frequency_cm-1": 88, "speed_km_per_s": 7.5, "lifetime_ps": 11, "percent_of_heat": 2.5}, {"branch": 3, "at": "q = (0, 1/5, 1/9)", "equivalent_wavevectors": 4, "frequency_cm-1": 81, "speed_km_per_s": 7.0, "lifetime_ps": 11, "percent_of_heat": 2.4}, {"branch": 1, "at": "q = (0, 1/5, 1/9)", "equivalent_wavevectors": 4, "frequency_cm-1": 47, "speed_km_per_s": 4.0, "lifetime_ps": 31, "percent_of_heat": 2.1}], "heat_capacity_weighted_anharmonic_linewidth_percent_of_frequency": 1.5, "cubic_forces_at_classical_thermal_displacements_percent_of_harmonic": 15, "four_phonon_percent_of_heat_carrying_phonons_scattering": 8, "tunnelling_percent_of_conductivity": 5}, "structure": {"cell": {"a": 5.559, "b": 7.723, "c": 5.397}, "sites": [["Ca", "4c", 0.0539, 0.25, 0.4869], ["Tc", "4a", 0, 0, 0], ["O", "4c", 0.4728, 0.25, 0.5925], ["O", "8d", 0.2041, 0.5476, 0.7007]], "relaxed_in": "r²SCAN", "starting_structure": "a measured one from the Crystallography Open Database"}, "ground_state": {"method": "r²SCAN", "program": "dft", "energy_above_hull_meV_per_atom": 0, "magnetic_order": "antiferromagnetic"}, "notes_on_the_results": {"notes": ["The conductivity would be 9% higher without four-phonon scattering, and unchanged in the relaxation-time approximation.", "Our own correction for the longest sound waves, which phono3py's mesh samples poorly, gives 14% of the conductivity.", "The grains' walls are taken to scatter every phonon. The conductivity in grains includes 0.48 W/(m K) of tunnelling, which was calculated again with the walls' scattering added to the modes' widths.", "Tunnelling isn't calculated again for the mean values without four-phonon scattering and with one isotope of each element, but is held at 0.48 W/(m K).", "By the fitted force constants, the lowest optical mode at Γ is 116 cm⁻¹, with 48% of its kinetic energy on Tc, 27% on O (26% on O2) and 25% on Ca; and the lowest mode of the waves that double the cell, at q = (0, 1/2, 0), is 79 cm⁻¹, moving the atoms mostly along c, with 53% of its kinetic energy on Tc, 27% on O (20% on O2) and 21% on Ca. A mode can be low because its atoms are heavy, so these shares needn't show which atom is held most loosely.", "A separate calculation of its harmonic spectrum, by frozen waves, found no imaginary mode at its own wavevectors.", "The remaining notes are on the crystal's structure and ground state.", "Without a U, the gap in r²SCAN of a compound with moments on an open d shell can be several times too narrow."]}, "run_times": {"this_property": ["Drawing of randomly displaced supercells: 2 s on 4 vCPUs (AMD EPYC).", "r²SCAN single point, 74 runs (spin-polarised): from 18 s (60 atoms, 9 k-points) to 95 s (100 atoms, 18 k-points) on 16 vCPUs, summing to 48 min.", "PBEsol+U single point (20 atoms, 36 k-points, spin-polarised): 15 s on 4 vCPUs (AMD EPYC).", "PBEsol+U single point (20 atoms, 180 k-points, spin-polarised): 17 s on 16 vCPUs (AMD EPYC).", "PBEsol+U relaxation (20 atoms, 36 k-points, spin-polarised, 5 steps): 10 s on 16 vCPUs (AMD EPYC).", "PBEsol+U single point with band energies, 6 runs (20 atoms, 180 k-points, spin-polarised): from 12 s (bands at 15 k-points) to 32 s (bands at 102 k-points) on 16 vCPUs (AMD EPYC), summing to 2.0 min.", "PBEsol+U DFPT permittivity and Born charges with their ground state (20 atoms, 72 k-points, further k-points of its own for the field's response, spin-polarised): 71 s on 16 vCPUs (AMD EPYC).", "phono3py and FourPhonon, phonon Boltzmann transport with three-phonon scattering and randomly sampled four-phonon processes, after a fit of force constants to given forces (20 atoms, 315 three-phonon q-points): 5.5 min on 16 vCPUs (AMD EPYC).", "Together these used 15 vCPU-hours."]}}